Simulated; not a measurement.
{"formula": "SiP", "space_group": "C2/m", "property": "dielectric response", "method": {"name": "r²SCAN perturbation theory for the field, and r²SCAN+rVV10 finite displacements for the vibrations, at 0 K", "program": "dft", "known_error": "In our tests against measurements, in r²SCAN, electronic permittivities of main-group and closed-shell compounds were typically 4% too high (65 crystals), and static ones under 20 were 4% off (85, mostly measured at room temperature)."}, "notes": ["In our tests on crystals that have gaps under 1.5 eV and no Pb or Bi, the electronic permittivity was up to 40% off.", "The indices and the reflectance, at normal incidence, hold well below the gap and above the vibrations, and the polarisability is by Clausius and Mossotti's relation. A single permittivity is a mean over directions, and the single index and the reflectance follow from the mean electronic permittivity. The principal indices are listed lowest first, and the birefringence is their spread.", "Tensors have x along a and y in the plane of a and b, and a Born tensor is that of the atom at its site's listed position, with a row for each direction of the field. An element's sites are numbered in the structure's order.", "The listed frequencies are harmonic, at Γ and transverse, with each degenerate set given once. Stability away from Γ wasn't calculated.", "The remaining notes are on the crystal's structure and ground state.", "The gap in r²SCAN+rVV10 is typically 20 to 30% too narrow, by our tests."], "caution": "Some of these results are doubtful; see the notes after them.", "structure": {"cell": {"a": 15.849, "b": 3.522, "c": 9.349, "beta": 107.69}, "sites": [["Si", "4i", 0.0686, 0, 0.0941], ["Si", "4i", 0.2597, 0, 0.7058], ["Si", "4i", 0.3676, 0, 0.5818], ["P", "4i", 0.0426, 0, 0.3226], ["P", "4i", 0.3501, 0, 0.9457], ["P", "4i", 0.3342, 0, 0.329]], "relaxed_in": "r²SCAN+rVV10", "starting_structure": "a guess, made by putting other elements into a known structure and scaling its cell"}, "values": {"static_permittivity": 9.33, "electronic_permittivity": 8.5, "ionic_permittivity": 0.84, "refractive_index": 2.91, "principal_refractive_indices": [2.585, 3.008, 3.124], "birefringence": 0.539, "reflectance_below_the_gap": 0.239, "electronic_polarisability_Å3_per_formula_unit": 7.06, "static_permittivity_tensor": [[7.51, 0, 1.38], [0, 10.9, 0], [1.38, 0, 9.54]], "electronic_permittivity_tensor": [[7.2, 0, 0.98], [0, 9.76, 0], [0.98, 0, 8.53]], "born_charges_e": [{"site": "Si1", "mean": 1.23, "tensor": [[0.64, 0, 0.45], [0, 1.61, 0], [0.48, 0, 1.45]]}, {"site": "Si2", "mean": 1.23, "tensor": [[0.8, 0, 0.68], [0, 1.89, 0], [0.56, 0, 1.0]]}, {"site": "Si3", "mean": 1.22, "tensor": [[0.24, 0, 0.34], [0, 1.82, 0], [0.29, 0, 1.59]]}, {"site": "P1", "mean": -1.31, "tensor": [[-0.5, 0, -0.31], [0, -1.97, 0], [-0.08, 0, -1.45]]}, {"site": "P2", "mean": -1.27, "tensor": [[-0.8, 0, -0.56], [0, -1.6, 0], [-0.67, 0, -1.42]]}, {"site": "P3", "mean": -1.1, "tensor": [[-0.37, 0, -0.6], [0, -1.76, 0], [-0.58, 0, -1.17]]}], "infrared_active_frequencies_cm-1": [114, 146, 177, 231, 239, 298, 360, 400, 439, 449, 468, 470, 482, 501, 543], "permittivity_that_each_adds": [0.01, 0.0, 0.0, 0.01, 0.07, 0.01, 0.11, 0.03, 0.01, 0.02, 0.13, 0.35, 0.01, 0.03, 0.04], "other_optical_frequencies_cm-1": [98, 113, 137, 145, 169, 170, 190, 262, 307, 393, 441, 457, 458, 467, 492, 503, 517, 553], "highest_polar_longitudinal_frequency_cm-1": 547}, "measured": ["Measured on SiP (Cmc21): highest zone-centre phonon 554 cm⁻¹ (polarised Raman)."], "ground_state": {"method": "r²SCAN+rVV10", "program": "dft", "energy_above_hull_meV_per_atom": 0, "magnetic_order": "none"}, "notes_on_the_results": {"notes": ["Light that passes straight through the layers has indices of 3.007 and 3.124, which differ by 0.117. The least direct gap is only 1.31 eV in r²SCAN+rVV10, whose gaps are usually too narrow, so the electronic permittivity and the figures that grow with it may be too large. In our tests r²SCAN's ε∞ was 7% above measurement in GaAs, but 29% in Cu₂O, whose band edge has d states.", "For a field straight across the layers the static permittivity is 6.82. Of the 0.84 that the ions add to the mean permittivity, 0.35 comes from the vibration at 470 cm⁻¹ (kinetic energy 52% Si and 48% P), 0.13 from that at 468 cm⁻¹ (66% Si and 34% P) and 0.11 from that at 360 cm⁻¹ (70% P and 30% Si). The polar vibrations' mean frequency, weighted by what each adds and taken over inverse squares, is 405 cm⁻¹. That leaves out those under 239 cm⁻¹, which together add only 0.03.", "The lowest optical vibration's kinetic energy is 55% P and 45% Si, and the highest one's 85% Si and 15% P.", "The structure's symmetry forbids piezoelectricity."]}, "run_times": {"this_property": ["r²SCAN+rVV10 finite-difference Γ-point phonons with their ground state (12 atoms, 108 k-points): 2.6 min on 16 vCPUs (Intel Xeon).", "r²SCAN DFPT permittivity and Born charges with their ground state (12 atoms, 108 k-points, further k-points of its own for the field's response): 34 s on 16 vCPUs (Intel Xeon).", "Together these used 50 vCPU-minutes."]}}